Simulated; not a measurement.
{"formula": "CrHfNbO6", "space_group": "P4_2nm", "property": "magnetic ordering temperature, exchange couplings and magnons", "method": {"name": "r²SCAN+U (U = 1 eV on Cr) fit to collinear orders' energies, with a classical Monte Carlo", "program": "The DFT code and UppASD 6.0.2", "known_error": "On oxides and fluorides with a U it was mostly too low, and came within a quarter of the measured ordering temperature for 7 of 9 in our first test but only 1 of 11 in a second, where it gave 0.1 to 2 times the measured one, and it was far too high for a ferromagnetic iodide."}, "notes": ["These values belong to the calculated collinear order, which may well not be the real one, and another order would have others.", "The couplings are from the energies of collinear orders, with the relaxed crystal held. 14 runs were made, in cells of up to 36 atoms. The k-meshes have 24 to 75 points.", "The model leaves out anisotropy, which can hold a collinear order against a small gain.", "The Curie–Weiss temperature is much rougher than an ordering temperature, and can have the wrong sign where couplings compete.", "A coupling's neighbours are the number of such pairs that an atom of its first site has, on average.", "With the same couplings, quantum spins S would have mean-field and Curie–Weiss temperatures (S + 1)/S times as large as these classical ones.", "With a U the couplings and magnons may still be too strong. Classical spins order too low, which can hide that in the temperature.", "The values leave out spin–orbit coupling.", "The remaining notes are on the crystal's structure and ground state.", "In our tests on oxides, the gap in r²SCAN with a U missed measured ones by 0.5 eV on average, and was about as often too wide as too narrow.", "r²SCAN+U can choose the wrong magnetic order, or give one to a crystal that really has none."], "caution": "Some of these results are doubtful; see the notes after them.", "values": {"neel_temperature_K": null, "mean_field_temperature_K": null, "curie_weiss_temperature_K": -10, "model_keeps_the_order": false, "magnon_bandwidth_meV": null, "mean_spins_with_what_they_induce_μB": {"Cr": 3.0}, "chief_couplings": [{"pair": "Cr–Cr", "distance_Å": 4.71, "neighbours": 4, "spins": "half opposed", "J_meV": -0.03}, {"pair": "Cr–Cr", "distance_Å": 5.71, "neighbours": 4, "spins": "half opposed", "J_meV": -0.28}, {"pair": "Cr–Cr", "distance_Å": 5.71, "neighbours": 4, "spins": "half opposed", "J_meV": -0.01}, {"pair": "Cr–Cr", "distance_Å": 6.67, "neighbours": 2, "spins": "opposed", "J_meV": -0.71}, {"pair": "Cr–Cr", "distance_Å": 9.26, "neighbours": 2, "spins": "parallel", "J_meV": 0.02}]}, "structure": {"cell": {"a": 4.714, "c": 9.263}, "sites": [["Cr", "2a", 0, 0, 0], ["Hf", "2a", 0, 0, 0.3306], ["Nb", "2a", 0, 0, 0.6657], ["O", "4c", 0.1889, 0.1889, 0.8331], ["O", "4c", 0.1985, 0.1985, 0.5079], ["O", "4c", 0.1997, 0.1997, 0.1618]], "relaxed_in": "r²SCAN+U (U = 1 eV on Cr)", "starting_structure": "a calculated one from the Alexandria database"}, "ground_state": {"method": "r²SCAN+U", "program": "dft", "energy_above_hull_meV_per_atom": 31, "magnetic_order": "antiferromagnetic"}, "notes_on_the_results": {"notes": ["They are fitted to E = −Σ J e·e over pairs of unit vectors, so a positive J favours parallel spins. There are 5 couplings, out to 9.3 Å, which take in those of longer bonds. The fit has no separate term for 3 bonds within that reach. The fit misses the energies by 0.00 meV per spin, where those energies span 2.1 meV per spin.", "All of one atom's couplings add up to: Cr +1.45 meV. In such a sum each counts as positive where it favours this order. In the model, parallel spins lie 2.1 meV per spin above this order, with the structure held.", "Cooled in UppASD, the model ends in a spiral or canted state, 0.05 meV per spin below this order. That gain is 6.7% of the cooled state's energy. In that state the Cr–Cr pairs at 5.71 Å that are parallel in this order have a mean cosine of −0.18, and the Cr–Cr pairs at 5.71 Å that are opposed in this order have a mean cosine of −0.18.", "In a classical Monte Carlo (UppASD) the cooled state orders at 1.2 K, against 6.0 K in mean field. Since that state isn't the collinear order that was calculated, neither of its temperatures is given as a value."]}, "run_times": {"this_property": ["r²SCAN+U single point, 5 runs (36 atoms, spin-polarised): from 27 s (24 k-points) to 37 s (36 k-points) on 16 vCPUs (AMD EPYC), summing to 2.7 min.", "r²SCAN+U single point, 9 runs (spin-polarised): from 23 s (18 atoms, 75 k-points) to 65 s (36 atoms, 32 k-points) on 4 vCPUs (AMD EPYC), summing to 6.9 min.", "UppASD, classical Heisenberg Monte Carlo temperature scan with the model's ground state (4 spins and 32 couplings per cell, supercells of some thousands of spins): 39 s on 16 vCPUs (AMD EPYC).", "Together these used 81 vCPU-minutes."]}}